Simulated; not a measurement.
{"title": "A matched pair for the selective deposition of Mo: MoCl₅, with BuPO₃H₂ as the inhibitor, on TiN(100) and on Al₂O₃", "precursor": "MoCl₅ [molybdenum pentachloride]", "inhibitor": "BuPO₃H₂ [butylphosphonic acid]", "co-reactant": "H₂ [hydrogen]", "series": ["Selective deposition: each precursor, after BuPO₃H₂ [butylphosphonic acid], on two surfaces. The first is bare TiN(100), and the second is amorphous Al₂O₃ with 7.2 OH per nm²", "Selective deposition: MoCl₅ [molybdenum pentachloride], after each inhibitor, on two surfaces. The first is bare TiN(100), and the second is amorphous Al₂O₃ with 7.2 OH per nm²"], "method": "Plane-wave PAW DFT, on periodic slabs. Learned potentials quenched any glass and proposed the poses and paths, and r²SCAN+rVV10 refined the lowest, so it gives the structures, bond lengths and charges. The other functionals' energies are single points on those structures, with hybrids only where the slab has a gap. A lower pose or path may exist, and only a few sorts of first reaction were searched. On a layer those were up to three sorts at what is left of the surface, and one attack on the inhibitor.", "known_errors": "Such calculations failed our test of whether they predict a measured selectivity. A kinetic rule, which we fixed beforehand, turned their energies into a call of growth on one surface, on the other, or with no selectivity. It was right for 22 of 50 published cases (44%), where always saying “no selectivity” is right for 25. Of the 25 selective cases it got 6 and had 3 backwards, and it called 9 of the other 25 selective. Where all the functionals agreed it was right for 19 of 38. On 24 further cases it got 11, as does that same guess. This tests the slabs, the energies and that rule together, and says nothing of any one energy's accuracy. The simpler comparisons of rates that are given here weren't tested themselves, and neither they nor the methods' agreement should be read as a forecast of whether or where a film grows. Each surface is one small, ideal patch, which is taken to stay as it is. A rate is that of the most reactive site that was found, however scarce, so a face with few such sites can seem as reactive as one with many. Steps, grain boundaries, dirt, later reactions, the precursor's decomposition in the gas and the growth of nuclei are left out, so a ratio of first steps' rates isn't a film's selectivity. This method's transition states missed our check against measurements: r²SCAN+rVV10 put 18 of 19, mostly of small molecules on silicon and metals, lower against the gas than experiments do, and was off by 0.38 eV on average (76% of their mean size, or 3.7 decades in a rate at 250 °C), and rev-vdW-DF2 by 0.30 eV (59%). A second check judged r²SCAN+rVV10's mean errors by pass marks that we fixed beforehand. Its measurements are mostly of small molecules, and its desorptions mostly of weakly bound ones, near 200 K. The 55 free-energy barriers to desorption from metals were 22% off, mostly too high, which passes, but is no better than guessing one value for all (rev-vdW-DF2 was 30% off, mostly too low, and misses). Without Au and Ag r²SCAN+rVV10's error is 32%, which would miss. The 31 on bare oxides and graphite were 18% off, which passes (rev-vdW-DF2 was 29% off, and misses). The 20 prefactors of desorption were 1.5 decades off, mostly too high, which only just passes, but is no better than guessing one value for all. The 16 free-energy barriers to a first reaction on metals were 26% off, mostly too low, which misses (rev-vdW-DF2 was 26% off, mostly too low, and misses). The 14 free-energy barriers to a layer's decomposition on metals were 51% off, mostly too high, which misses, and is no better than guessing one value for all (rev-vdW-DF2 was 50% off, and misses). The worst was four times too high, in a perfect layer that left its fragments no free site, and 3 more layers gave no value. The 10 chances that a precursor reacts at a collision were 4.2 decades off, too high in 8, which misses, and is no better than guessing one value for all (rev-vdW-DF2 was 4.0 decades off, too high in 8, and misses). About half of those references are our estimates from the dose that saturates a face, whereas the calculation is for its best site. The 12 chances that H₂ or CH₄ reacts at a collision with a metal were 1.6 decades off, too high in 12, which passes (rev-vdW-DF2 was 1.0 decades off, too high in 10, and passes). The 43 full layers' densities were 27% off, which misses. On metals the outcome was right for 42 of 43 molecules that react on heating, and 18 of 27 that leave whole, which misses. Another 5 of its slowest cases hadn't ended. No rate was checked for a precursor of Mo, Ru or Hf, on a native oxide, or for any precursor on a layer. The Al₂O₃ slab isn't in its lowest form. The values here count from the slab as it was prepared, unless they say otherwise.", "definitions": "Energies are electronic ones, in eV, with no zero-point term. A binding energy, a top and a reaction energy count from the surface and the molecule apart, and are negative where they lie lower. A reaction's top is its highest saddle, or what stands in for one, and its products may lie higher still. Its barrier is that top above the whole molecule's bound state, as it's given. No barrier was searched between that state and the gas or a path's start, so the desorption barrier is taken as the binding's size. A reaction's values are those of the site where its path was followed, and its product may lie lower at another. A table of the fastest reaction's rates takes each method's own fastest at each temperature. But on a layer each reaction's way in from the gas was followed too, and gives the top where it's the harder step. A layer's loss counts from the intact layer, with any co-reactant apart. It's that of one of the better-held molecules, so a weaker one may go sooner, and the last ones later. A method that has no value for it is given r²SCAN+rVV10's in the fates. Those and the uptakes are a freshly dosed layer's, before any co-reactant. A star marks what is bound to the surface, and ·H a molecule or ligand that has taken up a hydrogen.", "rates": {"about": "Rates are by transition-state theory, from each named method's energies on r²SCAN+rVV10's structures, with a value for each temperature. The spread is the range of the methods' logarithms. rev-vdW-DF2 and optB88-vdW are close kin, so their agreement shows little. Gases are ideal, with their translation, rigid rotation, symmetry number and spin. Calculated vibrations are r²SCAN+rVV10's harmonic ones, of the whole molecule and of the surface's light atoms that it engages. A small imaginary one counts as real, and any under 50 cm⁻¹ is raised to that. Vibrations from the clean face are r²SCAN+rVV10's harmonic ones for the same sort of state without the inhibitor, so they leave out any entropy that crowding takes. Estimated vibrations come from a rule of ours, which turns a gas's rigid motions into soft vibrations and is fitted to calculated ones, so their prefactors are only typical ones. On 919 calculated states, most of them outside that fit, it misses the free energy's thermal part by 12% on average (about 13-fold in a rate at 280 °C), and by far more with bulky ligands, so it's shifted to match a like calculated state where there is one. Every site is taken to cover 0.2 nm², to match the calculated one, to ignore its neighbours and to trap each molecule that strikes it while it's empty. Desorption follows from that by detailed balance. “At once” marks a constant over kT/h, about 10¹³ s⁻¹, where this theory fails and no spread is given. A reaction's rate is how fast an unreacted site is converted for good, if that were its only reaction. A product can fall back until its by-product leaves, or until a further step uses it up, which is assumed to take a second. Only the time that a site spends unreacted is counted, so a rate can exceed that step's. A reaction with no barrier, whose product lies below the bound molecule, is taken straight from the gas, with no wait as that molecule, so its rate is an upper limit. A layer's group that leaves as a molecule counts as lost only once it's in the gas. An H atom that splits off an arriving molecule on a metal is assumed not to return. The rate includes the wait for a molecule, so it can't exceed the collisions, and methods that all reach that limit may still differ on the barrier. Tunnelling, other conformers and a weakly bound molecule's free gliding are left out, so the spread isn't the whole error. These are single steps on an ideal face, and not rates of growth.", "celsius": [250, 400, 550], "pressures_Pa": {"precursor": 10, "inhibitor": 100, "co-reactant": 100}}, "surfaces": {"TiN(100)": {"is": "bare TiN(100)", "work_function_eV": {"r²SCAN+rVV10": 2.79}}, "Al₂O₃": {"is": "amorphous Al₂O₃ with 7.2 OH per nm²", "note": "This is one patch of 1.1 nm² of one glass, whose sites differ from each other and from other patches'.", "its_form_here": "These are the values of another form of the surface, 0.15 eV below the prepared one in r²SCAN+rVV10, to which it relaxed once a molecule was taken off.", "slab's_band_edges_from_the_vacuum_eV": {"r²SCAN+rVV10": {"highest_filled": -6.02, "lowest_empty": -1.62}, "HSE06-D3(BJ)": {"highest_filled": -6.81, "lowest_empty": -1.44}}}}, "precursor_on_the_clean_surfaces": {"TiN(100)": {"cell": "1.16 nm², 104 atoms before the gas, 3×3 k-points and 510 eV", "whole_molecule": {"held_by": "4 bonds between its Cl and the face's Ti and 1 bond between its Mo and the face's N", "shortest_distances_Å": {"its Cl to the face's Ti": 2.42, "its Mo to the face's N": 2.23}, "its_most_stretched_bond": "Mo–Cl, by 10%", "bader_charge_of_the_bound_molecule_e": -1.43, "binding_energy_eV": {"r²SCAN+rVV10": -6.57, "rev-vdW-DF2": -5.69, "optB88-vdW": -5.89, "spread": "0.88 eV (13%)"}, "vibrations": "calculated", "desorption": {"log10_prefactor_per_second_at_400_C": 18.9, "log10_rate_constant_per_second": {"r²SCAN+rVV10": [-43.1, -29.3, -20.5], "rev-vdW-DF2": [-34.6, -22.7, -15.1], "optB88-vdW": [-36.6, -24.2, -16.4], "spread": [8.5, 6.6, 5.4]}}}, "fastest_reaction_by_r²SCAN+rVV10_at_400_C": {"equation": "MoCl₅ → MoCl₄* + Cl*", "doubts": ["Some of these results are doubtful; see the notes after them."], "sort": "scission of its Mo–Cl bond", "lengths_at_its_top_Å": {"Mo–Cl, parting": 3.46}, "bader_charge_of_the_gas's_atoms_at_its_end_e": -1.78, "reaction_energy_eV": {"r²SCAN+rVV10": -6.79, "rev-vdW-DF2": -5.97, "optB88-vdW": -6.19, "spread": "0.82 eV (12%)"}, "vibrations": "calculated", "log10_prefactor_per_second_at_400_C": 12.8, "notes_on_the_results": {"doubts": ["By r²SCAN+rVV10 at 400 °C its product mostly falls back, so its rate rests on the assumed further step, and would be higher if that is quicker."]}}}}, "inhibitor_on_the_clean_surfaces": {"TiN(100)": {"cell": "1.16 nm², 104 atoms before the gas, 3×3 k-points and 540 eV", "whole_molecule": {"held_by": "1 bond between its P and the face's N and 3 bonds between its O and the face's Ti", "shortest_distances_Å": {"its P to the face's N": 1.66, "its O to the face's Ti": 2.11}, "its_most_stretched_bond": "P–O, by 15%", "bader_charge_of_the_bound_molecule_e": -0.02, "binding_energy_eV": {"r²SCAN+rVV10": -1.8, "rev-vdW-DF2": -1.46, "optB88-vdW": -1.58, "spread": "0.34 eV (19%)"}, "vibrations": "calculated", "desorption": {"log10_prefactor_per_second_at_400_C": 20.7, "log10_rate_constant_per_second": {"r²SCAN+rVV10": [4.7, 8.3, 10.5], "rev-vdW-DF2": [7.9, 10.8, 12.5], "optB88-vdW": [6.7, 9.9, 11.8], "spread": [3.2, 2.5, 2.0]}}}, "fastest_reaction_by_r²SCAN+rVV10_at_400_C": {"equation": "BuPO₃H₂ → O₂P(OH)Bu* + H*, by O–H scission, with the H going to the face's N", "doubts": ["Some of these results are doubtful; see the notes after them."], "sort": "scission of its O–H bond at the face's N", "bader_charge_of_the_gas's_atoms_at_its_end_e": -0.43, "reaction_energy_eV": {"r²SCAN+rVV10": -2.67, "rev-vdW-DF2": -2.26, "optB88-vdW": -2.5, "spread": "0.41 eV (15%)"}, "vibrations": "calculated", "notes_on_the_results": {"doubts": ["No barrier was found on the path to its product, so its rate is an upper limit."]}}, "notes_on_the_results": {"doubts": ["The bound molecule's P has become five-fold, by a covalent bond to the face's N. The binding includes that addition, and no barrier to it was searched for."]}}, "Al₂O₃": {"cell": "1.11 nm², 111 atoms before the gas, 1×1 k-points and 540 eV", "whole_molecule": {"held_by": "1 bond between its O and the face's Al, 2 hydrogen bonds between its H and the face's O and 1 hydrogen bond between its O and the face's H", "shortest_distances_Å": {"its O to the face's Al": 1.85, "its H to the face's O": 1.35, "its O to the face's H": 1.85}, "its_most_stretched_bond": "O–H, by 15%", "bader_charge_of_the_bound_molecule_e": -0.11, "binding_energy_eV": {"r²SCAN+rVV10": -2.61, "rev-vdW-DF2": -2.4, "optB88-vdW": -2.61, "HSE06-D3(BJ)": -2.58, "ωB97M-V": -2.54, "spread": "0.21 eV (8%)"}, "vibrations": "calculated", "desorption": {"log10_prefactor_per_second_at_400_C": 22.0, "log10_rate_constant_per_second": {"r²SCAN+rVV10": [-2.8, 2.8, 6.3], "rev-vdW-DF2": [-0.7, 4.4, 7.6], "optB88-vdW": [-2.8, 2.8, 6.2], "HSE06-D3(BJ)": [-2.5, 3.0, 6.4], "ωB97M-V": [-2.1, 3.3, 6.7], "spread": [2.1, 1.6, 1.4]}}}, "fastest_reaction_by_r²SCAN+rVV10_at_400_C": {"equation": "OH* + BuPO₃H₂ → O₂P(OH)Bu* + H₂O (one of its paths)", "doubts": ["Some of these results are doubtful; see the notes after them."], "sort": "condensation of its O–H with the face's O–H group", "lengths_at_its_top_Å": {"O–H, parting": 1.71, "H–O, forming": 1.0, "Al–O, forming": 2.42}, "reaction_energy_with_the_by_product_in_the_gas_eV": {"r²SCAN+rVV10": -1.39, "rev-vdW-DF2": -1.21, "optB88-vdW": -1.38, "HSE06-D3(BJ)": -1.47, "ωB97M-V": -1.46, "spread": "0.26 eV (19%)"}, "the_same_with_the_product_settled_to_a_lower_form_which_the_rates_do_not_use_eV": {"r²SCAN+rVV10": -1.75, "rev-vdW-DF2": -1.56, "optB88-vdW": -1.75, "HSE06-D3(BJ)": -1.79, "ωB97M-V": -1.86, "spread": "0.30 eV (17%)"}, "desorption_barrier_of_the_by_product_eV": {"r²SCAN+rVV10": 1.06, "rev-vdW-DF2": 0.96, "optB88-vdW": 1.01, "HSE06-D3(BJ)": 0.94, "ωB97M-V": 1.0, "spread": "0.12 eV (11%)"}, "vibrations": "calculated", "log10_prefactor_per_second_at_400_C": 13.7, "notes_on_the_results": {"doubts": ["On its path the molecule comes near its periodic image, so the values include that contact."]}}, "other_reactions": [{"equation": "BuPO₃H₂ → O₂P(OH)Bu* + H*, by O–H scission", "doubts": ["Some of these results are doubtful; see the notes after them."], "notes_on_the_results": {"doubts": ["At 400 °C its product mostly falls back.", "Its reaction energy is that of a lower form of the product, to which no way was calculated."]}}, {"equation": "OH* + BuPO₃H₂ → O₂P(OH)Bu* + H₂O (one of its paths)", "doubts": ["Some of these results are doubtful; see the notes after them."], "r²SCAN+rVV10": {"reaction_energy_with_the_by_product_in_the_gas_eV": -0.49, "the_same_with_the_product_settled_to_a_lower_form_which_the_rates_do_not_use_eV": -1.19}, "notes_on_the_results": {"doubts": ["No barrier was found.", "Its rate has the by-product leave before the product takes its settled form, which has more bonds to the face. If the two go together, the reaction may last more readily than its rate says, by up to 6.3 decades in r²SCAN+rVV10 at 250 °C."]}}]}}, "inhibitor_layers": {"TiN(100)": {"form": "a layer of PC₄H₁₀O₃ from BuPO₃H₂, held by O–Ti bonds (BuPO₃H₂ → PC₄H₁₀O₃* + ½ H₂)", "doubts": ["Some of these results are doubtful; see the notes after them."], "molecules_in_the_cell": 10, "molecules_per_nm2": 5.6, "height_Å": 8.7, "bonds_to_the_face": {"O–Ti": {"for_each_molecule": 2.0, "mean_Å": 2.04}}, "share_of_the_face_hidden_from_above": 1.0, "widest_opening_from_above_Å": 0.0, "widest_opening_with_one_missing_Å": 1.9, "energy_of_adding_the_first_eV": {"r²SCAN+rVV10": -3.25, "rev-vdW-DF2": -2.82, "optB88-vdW": -3.09, "spread": "0.43 eV (13%)"}, "loss_by_heat": {"equation": "2 PC₄H₁₀O₃* → PC₄H₁₀O₂* + PC₄H₉O₃* + HO*", "doubts": ["An acid's layer on a metal may also decompose by C–H scission, which wasn't searched, and so may go far sooner than this.", "Some of these results are doubtful; see the notes after them."], "reaction_energy_eV": {"r²SCAN+rVV10": 2.65, "rev-vdW-DF2": 2.56, "optB88-vdW": 2.51, "spread": "0.14 eV (5%)"}, "vibrations": "calculated and estimated", "log10_rate_of_crossing_its_top_per_molecule_per_second": {"r²SCAN+rVV10": [-12.8, -7.0, -3.3], "rev-vdW-DF2": [-11.9, -6.2, -2.7], "optB88-vdW": [-11.7, -6.2, -2.6], "spread": [1.1, 0.8, 0.7]}, "notes_on_the_results": {"doubts": ["By r²SCAN+rVV10 at 400 °C its product mostly falls back, so its rate of crossing is an upper limit on its decomposing by this path.", "In 2 PC₄H₁₀O₃* → PC₄H₁₀O₂* + PC₄H₉O₃* + HO* nothing was followed to the gas. Its products lie where the path ended, which may be far above their lowest places. So the molecule may decompose nearly as fast as it crosses that top."]}}, "loss_by_H₂": {"equation": "C₄H₁₀O₃P* + H₂ → BuPO₃H₂ + H*", "doubts": ["Some of these results are doubtful; see the notes after them."], "reaction_energy_with_the_by_product_in_the_gas_eV": {"r²SCAN+rVV10": 4.03, "rev-vdW-DF2": 3.61, "optB88-vdW": 4.04, "spread": "0.43 eV (11%)"}, "vibrations": "calculated", "log10_rate_per_molecule_per_second": {"r²SCAN+rVV10": [-26.5, -17.8, -13.1], "rev-vdW-DF2": [-22.6, -16.4, -12.8], "optB88-vdW": [-26.5, -17.8, -13.2], "spread": [3.9, 1.4, 0.4]}, "notes_on_the_results": {"doubts": ["A stretch of its way has no located saddle, and a higher one may lie there.", "This is of H₂'s binding. No bound state of the whole molecule was found."]}}, "notes_on_the_results": {"doubts": ["The program warned of the cell with 6 molecules (density in vacuum).", "The program warned of the cell with 7 molecules (density in vacuum).", "The program warned of the cell with 8 molecules (density in vacuum).", "The program warned of the cell with 9 molecules (density in vacuum).", "The program warned of the cell with 10 molecules (density in vacuum).", "The program warned of the cell with 11 molecules (density in vacuum).", "The program warned of the layer with a hole (density in vacuum)."]}}}, "precursor_on_a_full_layer": {"TiN(100)": {"doubts": ["Some of these results are doubtful; see the notes after them."], "whole_molecule": {"held_by": "the charge that it has traded with the surface, with no bond or hydrogen bond, going by distances", "shortest_distances_Å": {"its Cl to an inhibitor's H": 2.61}, "height_of_its_Mo_above_the_undisturbed_layer's_highest_heavy_atom_Å": 2.7, "bader_charge_of_the_bound_molecule_e": -0.63, "binding_energy_eV": {"r²SCAN+rVV10": -1.33, "rev-vdW-DF2": -0.96, "optB88-vdW": -1.21, "spread": "0.37 eV (28%)"}, "vibrations": "estimated", "desorption": {"log10_prefactor_per_second_at_400_C": 16.8, "log10_rate_constant_per_second": {"r²SCAN+rVV10": [5.4, 8.0, 9.6], "rev-vdW-DF2": [8.9, 10.7, 11.8], "optB88-vdW": [6.5, 8.8, 10.3], "spread": [3.5, 2.7, 2.2]}}}, "notes_on_the_results": {"doubts": ["The bound precursor is partly or wholly an ion, with no bond to the face or the layer. Such ions repel, so this binding holds only for about one to a cell, and doesn't show that they would fill the sites. No hybrid checked that transfer of charge, which semilocal functionals tend to overstate."]}}, "Al₂O₃": {"note": "These take the layer as given, though r²SCAN+rVV10 doesn't show it to stay at 250 or 400 or 550 °C.", "cell": "1.11 nm², with 207 atoms in the slab and its layer, 1×1 k-points and a cutoff of 540 eV", "whole_molecule": {"held_by": "no bond or hydrogen bond, going by distances", "shortest_distances_Å": {"its Cl to an inhibitor's O": 2.98}, "height_of_its_Mo_above_the_undisturbed_layer's_highest_heavy_atom_Å": 0.3, "bader_charge_of_the_bound_molecule_e": -0.01, "binding_energy_eV": {"r²SCAN+rVV10": -0.52, "rev-vdW-DF2": -0.47, "optB88-vdW": -0.69, "HSE06-D3(BJ)": -0.61, "spread": "0.22 eV (42%)"}, "vibrations": "estimated", "desorption": {"log10_rate_constant_per_second": {"r²SCAN+rVV10": [12.9, "at once", "at once"], "rev-vdW-DF2": ["at once", "at once", "at once"], "optB88-vdW": [11.2, 12.5, 13.2], "HSE06-D3(BJ)": [12.1, 13.1, "at once"]}}}, "notes_on_the_results": {"doubts": ["The search met a form of the layer that lies 0.35 eV below the one that it was given, and its energies count from that."]}}}, "precursor_on_a_layer_with_one_molecule_missing": {"TiN(100)": {"doubts": ["Some of these results are doubtful; see the notes after them."], "whole_molecule": {"held_by": "the charge that it has traded with the surface, with no bond or hydrogen bond, going by distances", "shortest_distances_Å": {"its Cl to an inhibitor's H": 2.55}, "height_of_its_Mo_above_the_undisturbed_layer's_highest_heavy_atom_Å": 1.0, "bader_charge_of_the_bound_molecule_e": -0.74, "binding_energy_eV": {"r²SCAN+rVV10": -1.73, "rev-vdW-DF2": -1.26, "optB88-vdW": -1.6, "spread": "0.47 eV (27%)"}, "vibrations": "estimated", "desorption": {"log10_prefactor_per_second_at_400_C": 16.8, "log10_rate_constant_per_second": {"r²SCAN+rVV10": [1.5, 5.0, 7.1], "rev-vdW-DF2": [6.1, 8.5, 10.0], "optB88-vdW": [2.8, 6.0, 8.0], "spread": [4.6, 3.5, 2.9]}}}, "other_reactions": [{"equation": "MoCl₅ → MoCl₄* + Cl*", "doubts": ["Some of these results are doubtful; see the notes after them."], "r²SCAN+rVV10": {"reaction_energy_eV": -2.1}, "notes_on_the_results": {"doubts": ["At 400 °C its product mostly falls back.", "Its saddle wasn't followed down to the reactants and the products.", "Its product has a MoCl₄ with no bond to the face or the layer. Whether that would stay wasn't calculated."]}}], "notes_on_the_results": {"doubts": ["The bound precursor is partly or wholly an ion, with no bond to the face or the layer. Such ions repel, so this binding holds only for about one to a cell, and doesn't show that they would fill the sites. No hybrid checked that transfer of charge, which semilocal functionals tend to overstate."]}}, "Al₂O₃": {"note": "These take the layer as given, though r²SCAN+rVV10 doesn't show it to stay at 250 or 400 or 550 °C.", "cell": "1.11 nm², with 191 atoms in the slab and its layer, 1×1 k-points and a cutoff of 540 eV", "doubts": ["Some of these results are doubtful; see the notes after them."], "whole_molecule": {"held_by": "bonding of its Mo to an inhibitor's O and hydrogen bonding of its Cl to the face's H", "shortest_distances_Å": {"its Cl to the face's H": 2.21, "its Mo to an inhibitor's O": 1.94}, "height_of_its_Mo_above_the_undisturbed_layer's_highest_heavy_atom_Å": -2.4, "bader_charge_of_the_bound_molecule_e": -0.29, "binding_energy_eV": {"r²SCAN+rVV10": -1.52, "rev-vdW-DF2": -1.21, "optB88-vdW": -1.51, "HSE06-D3(BJ)": -1.58, "spread": "0.37 eV (24%)"}, "vibrations": "estimated", "desorption": {"log10_prefactor_per_second_at_400_C": 17.4, "log10_rate_constant_per_second": {"r²SCAN+rVV10": [4.1, 7.1, 9.0], "rev-vdW-DF2": [7.1, 9.4, 10.8], "optB88-vdW": [4.2, 7.2, 9.0], "HSE06-D3(BJ)": [3.6, 6.7, 8.6], "spread": [3.5, 2.7, 2.2]}}}, "other_reactions": [{"equation": "MoCl₅ → MoCl₄* + Cl*", "doubts": ["Some of these results are doubtful; see the notes after them."], "r²SCAN+rVV10": {"reaction_energy_eV": -1.04}, "notes_on_the_results": {"doubts": ["At 400 °C its product mostly falls back.", "Its saddle wasn't followed down to the reactants and the products.", "The search met a form of the layer that lies 1.20 eV below the one that it was given, and its energies count from that.", "The search drew one of the face's own O atoms 3.2 Å up in the products, and the energies include that. No barrier to that was calculated."]}}], "notes_on_the_results": {"doubts": ["The search met a form of the layer that lies 1.10 eV below the one that it was given, and its energies count from that.", "Other bonds changed too, or an inhibitor was pushed up, and the energies include that."]}}}, "comparison": {"about": "These are calculated steps on ideal slabs, and no forecast of whether or where a film grows, even where the methods agree. A rule that we built on such steps called 22 of 50 published cases of selective deposition rightly (44%), where always saying “no selectivity” gets 25. What follows comes from the same states as the rates above. The precursor's uptake is how often an empty site gains it for at least a second. Where the bound molecule stays that long, every collision is assumed to count, less any that a calculated saddle before that state turns back. Otherwise it's the collisions times the chance of its likeliest reaction that leaves its central atom there. It has a range where a product can fall back or carry that atom off, or where the whole molecule, if it ignored its neighbours, would fill most sites but leaves within a second, as the further step that uses that state up takes a second or no time. Where r²SCAN+rVV10 has a by-product leave within that second, its calculated exit is the further step, and gives no range. By our own criterion the inhibitor stays where a lone molecule takes the layer's form within 100 s at 100 Pa, and then can't return to the gas within a second. A form that loses an H to a metal, or an acidic one to a bare metallic nitride's N or a metal's adsorbed O (whose hop to the metal is assumed), stays instead unless it's over 0.2 eV uphill in free energy, with that H adsorbed or gone as H₂ at 0.1 Pa, and always where we lack the H's energy. The layer is then taken to be complete, unless heat removes one of its molecules, or takes one over the top of a scission on a metal (other than a β hydrogen's), within a second, which may only thin it, and the precursor then has no rate. Nor has it where a form that wouldn't last crosses such a top, or loses one of two fragments other than H, sooner than it returns to the gas. Otherwise, where no form stays the surface is taken to be clean, though a few molecules may still break there, and where only another form does, whose layer wasn't calculated, the precursor has no rate. A layer is full by our own cut-off on what a further molecule gains, and a missing molecule's site is as it was before the inhibitor came. Further bonds, cross-links and reactions of a molecule's leftover ligands are left out, and only a few sorts of loss were searched. A form that has given off a by-product is assumed not to return, though on a hydroxylated oxide it might, by taking a neighbouring OH's proton.", "the_inhibitor's_fate": {"TiN(100)": {"note": "These leave out a possible way of decomposing, which wasn't searched.", "r²SCAN+rVV10": ["stays", "stays", "stays"], "rev-vdW-DF2": ["stays", "stays", "stays"], "optB88-vdW": ["stays", "stays", "stays"]}, "Al₂O₃": {"r²SCAN+rVV10": ["thins or decomposes", "thins or decomposes", "thins or decomposes"], "rev-vdW-DF2": ["thins or decomposes", "thins or decomposes", "thins or decomposes"], "optB88-vdW": ["thins or decomposes", "thins or decomposes", "thins or decomposes"], "HSE06-D3(BJ)": ["thins or decomposes", "thins or decomposes", "thins or decomposes"], "ωB97M-V": ["thins or decomposes", "thins or decomposes", "thins or decomposes"]}}, "log10_of_the_precursor's_uptake_on_TiN(100)_over_that_on_Al₂O₃": {"without the inhibitor": {"r²SCAN+rVV10": [0.0, 0.0, 0.0], "rev-vdW-DF2": [0.0, 0.0, 0.0], "optB88-vdW": [0.0, 0.0, 0.0], "spread": [0.0, 0.0, 0.0]}}, "at_400_C": {"the inhibitor": "By r²SCAN+rVV10, on TiN(100) the inhibitor stays, and on Al₂O₃ it thins or decomposes. On TiN(100) the layer's form lasts only if the H that it loses is carried off. On TiN(100) the layer may decompose far sooner than calculated, by a scission that wasn't searched. On Al₂O₃ heat removes a better-held molecule of the layer in very roughly 10^-7 s (BuPO₃H₂* → BuPO₃H₂, +1.9 eV). What that leaves can differ from the calculated gap.", "without the inhibitor": "By r²SCAN+rVV10, on TiN(100) the precursor binds by 6.6 eV and stays, and is assumed to be taken up at every collision, which is an upper limit, as any barrier on its way in is left out. On Al₂O₃ the precursor is taken up by reacting (O–H* + MoCl₅ → O–MoCl₄* + HCl), at about 10^4 s⁻¹. On Al₂O₃ part of that reaction's way has no calculated top, so the rate may be too high. Its calculated uptake is within tenfold on the two by all 3 methods. It's over 1 s⁻¹ on both by all 3 methods."}}}